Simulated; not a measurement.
{"formula": "NiSbTe", "space_group": "Pmn2_1", "property": "relaxed structure and formation energy", "method": {"name": "r²SCAN", "program": "dft", "known_error": "On compounds other than oxides and halides in our tests, it missed measured formation enthalpies by 0.06 eV per atom and volumes by 1.6% on average. Its competing phases and elements may have used any of our builds. Put on one zero, their energies agreed within 0.13 meV per atom in nine of ten, but about one magnetic run in fifty ended in another state."}, "notes": ["A learned potential took the relaxation's first steps, and DFT finished it. No distortion of lower symmetry was looked for, except any that an order of spins or orbitals brings, so the crystal may be unstable against one.", "The values with spin–orbit coupling rest on a further run, with no atom moved. All the others leave it out.", "The hull is built from a list of measured and predicted phases of these elements, in the same method. Most of those were relaxed by a learned potential and then loosely by DFT, which in a few left the potential's cell as it was.", "In our tests the cohesive energies of 22 transition metals missed by 0.4 eV per atom on average, and a compound carries its elements' errors in proportion.", "The states at the Fermi level are averaged over about 0.1 eV.", "The formation energy is relative to ferromagnetic fcc Ni, rhombohedral Sb and trigonal Te."], "values": {"formation_energy_eV_per_atom": -0.212, "energy_above_hull_meV_per_atom": 23, "cohesive_energy_eV_per_atom": 3.37, "band_gap_eV": 0.0, "states_at_fermi_level_per_eV_per_atom": 0.58, "unenhanced_sommerfeld_coefficient_mJ_per_K2_per_mol_of_atoms": 1.36, "density_g_per_cm3": 7.74, "volume_Å3_per_atom": 22.02, "magnetic_order": "none", "formation_energy_with_spin_orbit_eV_per_atom": -0.206, "band_gap_with_spin_orbit_eV": 0.0, "states_at_fermi_level_with_spin_orbit_per_eV_per_atom": 0.58, "dimensions_of_bonding": 3, "is_polar": true, "nearest_neighbours_Å": {"Ni–Sb": 2.58, "Ni–Te": 2.58}, "neighbours": {"Ni": "3 Sb (1 at 2.58 and 2 at 2.59 Å) and 3 Te (1 at 2.58 and 2 at 2.62 Å)", "Sb": "3 Ni (1 at 2.58 and 2 at 2.59 Å) and 1 Te at 2.92 Å [1 more Te at 3.42 Å]", "Te": "3 Ni (1 at 2.58 and 2 at 2.62 Å) and 1 Sb at 2.92 Å [TeNi₃Sb tetrahedron, angles 98 to 123°]"}, "shortest_distances_of_other_pairs_Å": {"Sb–Sb": 3.74, "Ni–Ni": 3.94}, "lowest_mixture_of_other_formulas": [{"formula": "Ni2SbTe2", "space_group": "P6_3/mmc", "share_of_atoms": 0.641, "formation_energy_eV_per_atom": -0.272, "structure_is_from": "the Materials Project"}, {"formula": "NiSb2", "space_group": "Pnnm", "share_of_atoms": 0.231, "formation_energy_eV_per_atom": -0.193, "structure_is_from": "the Materials Project"}, {"formula": "Sb2Te3", "space_group": "R-3m", "share_of_atoms": 0.128, "formation_energy_eV_per_atom": -0.126, "structure_is_from": "the Materials Project"}], "energy_above_that_mixture_meV_per_atom": 23}, "structure": {"cell": {"a": 3.943, "b": 5.297, "c": 6.327}, "sites": [["Ni", "2a", 0, 0.2482, 0], ["Sb", "2a", 0, 0.0239, 0.3614], ["Te", "2a", 0, 0.4684, 0.6355]], "relaxed_in": "r²SCAN", "before_relaxation": {"source": "a calculated one from the Alexandria database", "space_group": "Pmn2_1", "cell": {"a": 3.964, "b": 5.349, "c": 6.323}, "sites": [["Ni", "2a", 0, 0.2504, 0], ["Sb", "2a", 0, 0.0224, 0.3604], ["Te", "2a", 0, 0.4696, 0.636]]}}, "notes_on_the_results": {"notes": ["Through its 3 Te, Ni shares corners with 6 Ni (Ni–Te–Ni 98 to 123°). That count leaves out Sb.", "Another structure of this formula, one built by analogy with a form of FeSbTe, in space group P2_1/c, lies 2 meV per atom above the crystal, which counts as a tie, and has nearly the same volume.", "No lower state came from starting with parallel or opposed spins."]}, "run_times": {"relaxation_and_ground_state": ["The learned potential PET-OMat, first guess at the structure, which DFT may not use (6 atoms): 8 s on 4 vCPUs (AMD EPYC).", "r²SCAN single point, 11 runs: from 9 s (6 atoms, 240 k-points, light settings) to 24 s (6 atoms, 672 k-points) on 4 vCPUs (AMD EPYC), summing to 2.9 min.", "r²SCAN single point, 2 runs (12 atoms, spin-polarised, light settings): 12 s (120 k-points) and 14 s (144 k-points) on 16 vCPUs (AMD EPYC).", "r²SCAN relaxation (6 atoms, 280 k-points, 6 steps): 26 s on 4 vCPUs (AMD EPYC).", "r²SCAN relaxation (6 atoms, 672 k-points, 4 steps): 13 s on 16 vCPUs (AMD EPYC).", "r²SCAN single point with band energies (6 atoms, 350 k-points, bands at 290 k-points): 13 s on 16 vCPUs (AMD EPYC).", "r²SCAN single point with density of states (6 atoms, 180 k-points, 1,440-point k-mesh for the density of states): 19 s on 4 vCPUs (AMD EPYC).", "r²SCAN+SOC single point with density of states (6 atoms, 180 k-points, 1,440-point k-mesh for the density of states): 33 s on 16 vCPUs (AMD EPYC).", "Together these used 38 vCPU-minutes."]}}